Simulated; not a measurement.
{"formula": "Ba3Ta2N5F2", "space_group": "I4/mmm", "property": "electric field gradients and quadrupole couplings", "method": {"name": "r²SCAN", "program": "dft", "known_error": "In our tests on 74 crystals, none a known magnet or with a U, 83 quadrupole couplings lay typically 10% from the measured ones, but small ones can be far off, and in four salts with nearly degenerate d orbitals Fe's Mössbauer splittings were mostly 1.6 to 3 times too large."}, "notes": ["The gradients are for atoms at rest. Vzz is the tensor's principal value of largest size. A coupling is the size of eQVzz/h, for the isotope's tabulated quadrupole moment Q (Stone, IAEA, INDC(NDS)-0833, 2021). A site's number counts its element's sites in the structure's order.", "Spin–orbit coupling is left out, which can move the gradients at and beside Ta. In our tests it moved some heavy elements' by next to nothing, and Bi's in Bi₂Se₃ by over half.", "The gradients are those of the magnetic state, whose order, uneven filling of the orbitals or slight distortion can give a site a gradient or an asymmetry that the structure's symmetry forbids. Where it makes a site's atoms differ, the largest is given. An NQR line leaves out the hyperfine field of that order, which would split it."], "caution": "Some of these results are doubtful; see the notes after them.", "values": {"sites": {"Ba1": {"Vzz_1e21_V_per_m2": 2.39, "asymmetry": 0.0, "isotope": "137Ba", "quadrupole_coupling_size_MHz": 13.7, "highest_NQR_line_MHz": 6.83}, "Ba2": {"Vzz_1e21_V_per_m2": -9.75, "asymmetry": 0.0, "isotope": "137Ba", "quadrupole_coupling_size_MHz": 55.7, "highest_NQR_line_MHz": 27.8}, "Ta": {"Vzz_1e21_V_per_m2": 45.2, "asymmetry": 0.0, "isotope": "181Ta", "quadrupole_coupling_size_MHz": 3466, "highest_NQR_line_MHz": 743}, "N1": {"Vzz_1e21_V_per_m2": -0.08, "asymmetry": 0.0, "Vzz_axis": "along c (towards a neighbouring Ta)", "isotope": "14N", "quadrupole_coupling_size_MHz": 0.039, "highest_NQR_line_MHz": 0.029}, "N2": {"Vzz_1e21_V_per_m2": 3.13, "asymmetry": 0.71, "Vzz_axis": "at right angles to c", "isotope": "14N", "quadrupole_coupling_size_MHz": 1.54, "highest_NQR_line_MHz": 1.43}, "F": {"Vzz_1e21_V_per_m2": -0.28, "asymmetry": 0.0}}}, "structure": {"cell": {"a": 4.037, "c": 23.846}, "sites": [["Ba", "2a", 0, 0, 0], ["Ba", "4e", 0, 0, 0.1786], ["Ta", "4e", 0, 0, 0.4181], ["N", "2b", 0, 0, 0.5], ["N", "8g", 0, 0.5, 0.0987], ["F", "4e", 0, 0, 0.2933]], "relaxed_in": "r²SCAN", "starting_structure": "a calculated one from the Alexandria database"}, "ground_state": {"method": "r²SCAN", "program": "dft", "energy_above_hull_meV_per_atom": 66, "magnetic_order": "ferromagnetic", "kind_of_order_is_decided_in_this_method": false}, "notes_on_the_results": {"notes": ["By Löwdin's projections, N1's p orbital along the axis of Vzz holds 1.35 electrons, and the two across it 1.41 each on average; N2's p orbital along the axis of Vzz holds 1.28 electrons, and the two across it 1.43 each on average. These counts move charge from anions to cations, so they compare only between sites with like neighbours, and to about 0.03 electron. In our tests an imbalance of under 0.2 electron followed the gradient poorly.", "At Ba1, Ba2, Ta and F, a coarser mesh of k-points may change the gradient by up to a quarter, or by 0.04 × 10²¹ V/m² where it is small.", "The remaining notes are on the crystal's structure and ground state.", "The magnetic order is undecided, since the lowest states are too close to rank with confidence. DFT often gives a metal weak moments that the real one lacks, so this one's may not be real."]}, "run_times": {"this_property": ["r²SCAN single point with electric field gradients, 2 runs (12 atoms, spin-polarised): 17 s (576 k-points) and 31 s (1,024 k-points) on 16 vCPUs (AMD EPYC).", "r²SCAN single point (12 atoms, 576 k-points, spin-polarised): 25 s on 16 vCPUs (AMD EPYC).", "Together these used 19 vCPU-minutes."]}}